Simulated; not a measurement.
{"formula": "Y5Pa2O12", "space_group": "C2/m", "property": "refractive index and optical absorption", "method": {"name": "r²SCAN by independent particles, moved to HSE06's gap, without excitons, local fields, phonons or spin–orbit coupling", "program": "dft", "known_error": "We have no test on magnets, and in our tests on 54 other crystals with direct gaps over 1.2 eV, it missed the refractive index measured below the gap by 3% on average."}, "notes": ["In a magnet one shift for all transitions is crude, and those within an ion's own shell, which colour many such crystals, are missing. With Pa, spin–orbit coupling could lower the edge by anything from almost nothing to about 1.2 eV, and no value from this spectrum is corrected for that. If p, d or f levels of Pa form a band edge, spin–orbit coupling mixes them, which can brighten a weak or forbidden transition, though not one that parity forbids, and can shrink the spread between polarisations. r²SCAN misplaces the f levels of Pa, so the transitions from or to them are unreliable.", "Spin–orbit coupling, which is left out, splits a partly filled f shell, and may change the gap and this spectrum markedly.", "The onsets share the error of HSE06's gap. We have no test on such magnets, and in our tests on four magnetic dioxides of actinides HSE06 missed the measured gap by 0.3 eV on average.", "Coordinates of k are in the reciprocal axes of the conventional cell.", "The remaining notes are on the crystal's structure and ground state.", "Few compounds of Pa have been made, so a missing competing phase is likelier than usual.", "A partly filled 5f shell has several states in r²SCAN, and a calculation can end in one that is up to 0.1 eV per atom above the lowest, with another gap and another ranking of the magnetic orders.", "r²SCAN puts the filled 5f levels of protactinium too high and the empty ones too low, so the real gap may be much wider than r²SCAN's, as it was by 1.5 to 2 eV in our tests of three dioxides.", "With spin–orbit coupling a gap in r²SCAN is usually too narrow, so it needn't be nearer the real one than the gap without.", "r²SCAN can choose the wrong magnetic order, or give one to a crystal that really has none."], "caution": "Some of these results are doubtful; see the notes after them.", "structure": {"cell": {"a": 12.413, "b": 6.18, "c": 7.778, "beta": 107.82}, "sites": [["Y", "2a", 0, 0, 0], ["Y", "4i", 0.2944, 0, 0.1353], ["Y", "4i", 0.3118, 0, 0.7083], ["Pa", "4h", 0, 0.2276, 0.5], ["O", "4i", 0.0218, 0, 0.2901], ["O", "4i", 0.4925, 0, 0.6842], ["O", "8j", 0.1514, 0.2554, 0.0586], ["O", "8j", 0.1773, 0.2631, 0.6151]], "relaxed_in": "r²SCAN", "starting_structure": "a guess, made by putting other elements into a known structure and scaling its cell"}, "values": {"refractive_index_at_long_wavelengths": 2.09, "electronic_permittivity": 4.38, "refractive_index_at_589_nm": 1.85, "refractive_index_at_589_nm_by_polarisation": {"along b": 1.43, "at 13° from c": 2.01, "at 31° from a": 2.1}, "birefringence_at_long_wavelengths": 0.315, "birefringence_at_589_nm": 0.664, "abbe_number": null, "onset_of_direct_absorption_at_1_per_μm_eV": 1.67, "onset_above_band_gap_eV": 0.01, "onset_of_direct_absorption_at_10_per_μm_eV": 1.73, "direct_absorption_at_589_nm_per_μm": 10, "efficiency_of_an_ideal_solar_cell_0.5_μm_thick_by_direct_absorption_percent": 20.5}, "ground_state": {"method": "r²SCAN", "program": "dft", "energy_above_hull_meV_per_atom": 240, "magnetic_order": "ferromagnetic", "kind_of_order_is_decided_in_this_method": false}, "notes_on_the_results": {"notes": ["Every transition is moved up by 0.74 eV, which makes the least direct gap 1.67 eV, as in HSE06. That is also its band gap.", "The transition across r²SCAN's least direct gap, at a point near k = (0.06, 0.43, −0.05), is forbidden or nearly so: its Kane energy 2|p|²/m is under 0.01 eV. No transition at that point up to 3.0 eV higher has a mean Kane energy of 1 eV. But absorption is strong just above that gap, so the transition across the least direct gap doesn't describe the edge.", "Some polarisation reaches 1 per μm at 1.67 eV, and each has done so by 3.34 eV. But they don't all reach it at once until 4.63 eV.", "Up to 9 eV, the mean ε₂, smoothed by 0.1 eV, has peaks of 2.5 at 1.8 eV and 0.24 at 3.1 eV.", "Light of 589 nm lies above the direct gap, so the index there is the real part of a complex one, which we haven't tested and which can change fast with the wavelength. The mean index rises by 0.0109 from 656 to 486 nm, for an Abbe number of 75.4, which doesn't count, since the crystal absorbs at or near those wavelengths.", "The mean indices, the absorption, its onsets and the efficiency are from n and k averaged over the three principal polarisations, whose permittivities are the eigenvalues of the complex tensor. The electronic permittivity is the mean of those eigenvalues in the static limit, and so needn't be the mean index squared. At 589 nm the three polarisations have indices of 1.43, 2.01 and 2.10, and coefficients 4πk/λ of 30, 0.02 and 0.24 per μm. The onsets that are given for single polarisations are for linear ones, which needn't be these. Where the polarisations differ much, a real film or powder can be far from their mean, depending on its grains' size and orientation. Strong transitions at lower photon energies push at least one polarisation's ε₁ near or below zero there. Local fields and those transitions' lifetimes would move and weaken that resonance, so the values at this wavelength are only rough.", "Sunlight (AM1.5G) offers 23.5 mA/cm² above the band gap of 1.67 eV, of which a film 500 nm thick on a mirror, with no reflection at its front, absorbs 16.4. With only the radiative loss of a perfect absorber with that gap, a film's efficiency would be 20.5%.", "The remaining notes are on the crystal's structure and ground state.", "The ground state's moments on protactinium are the spins alone, without the orbital moments that spin–orbit coupling brings. The real moments on protactinium, and their order, may be quite different, or they may vanish.", "The magnetic order is undecided, since the lowest states are too close to rank with confidence."]}, "run_times": {"this_property": ["HSE06 single point with band energies (19 atoms, 30 k-points, bands at 7 k-points, spin-polarised): 4.5 min on 16 vCPUs (Intel Xeon).", "PBEsol+U single point (19 atoms, 15 k-points, spin-polarised): 12 s on 4 vCPUs (Intel Xeon).", "HSE06 single point (19 atoms, 30 k-points, spin-polarised): 2.4 min on 16 vCPUs (Intel Xeon).", "r²SCAN single point with independent-particle optics, 2 runs (19 atoms, 180 k-points, spin-polarised): 44 s (1 k-point for the optics, 75 empty bands) and 15 min (109 empty bands, k·p interpolation between the k-points) on 16 vCPUs (Intel Xeon).", "Together these used 6.0 vCPU-hours."]}}